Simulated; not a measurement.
{"formula": "BaSrAg2P2", "space_group": "P-3m1", "property": "quasiparticle band gap", "method": {"name": "G₀W₀ from r²SCAN with the DFT code's correction for the incomplete basis, without phonons or spin–orbit coupling, but for the values that name the coupling", "program": "The DFT code, with the basis correction from", "known_error": "In our tests on 29 compounds of Ag, G₀W₀ from r²SCAN with the basis correction and the self-energy's diagonal alone missed 16 measured band gaps by 0.2 eV on average (by 7% in the median) and by 0.4 at worst, and was too wide in 4 and too narrow in 12. It lay from 0.27 eV below to 0.70 eV above the 13 measured optical gaps, which excitons can lower, and differed from them by 9% in the median. Spin–orbit coupling was included in those tests."}, "notes": ["For the gap with spin–orbit coupling, each band edge is moved as the coupling moves it in r²SCAN."], "structure": {"cell": {"a": 4.438, "c": 8.542}, "sites": [["Ba", "1a", 0, 0, 0], ["Sr", "1b", 0, 0, 0.5], ["Ag", "2d", "1/3", "2/3", 0.2653], ["P", "2d", "1/3", "2/3", 0.7391]], "relaxed_in": "r²SCAN+rVV10", "starting_structure": "a calculated one from the Open Quantum Materials Database"}, "values": {"band_gap_eV": 0.92, "gap_type": "indirect", "valence_top_at": "Γ", "conduction_bottom_at": "L", "least_direct_gap_eV": 1.12, "least_direct_gap_at": "Γ", "numerical_error_eV": 0.25, "quasiparticle_weight_at_valence_top": 0.76, "quasiparticle_weight_at_conduction_bottom": 0.77, "gap_between_the_same_states_in_r²SCAN_eV": 0.4, "gap_between_the_same_states_with_bare_exchange_eV": null, "band_gap_with_spin_orbit_eV": 0.91, "least_direct_gap_with_spin_orbit_eV": 1.11}, "ground_state": {"method": "r²SCAN+rVV10", "program": "dft", "energy_above_hull_meV_per_atom": 0, "band_gap_eV": 0.37, "magnetic_order": "none"}, "notes_on_the_results": {"notes": ["G₀W₀ starts from r²SCAN without rVV10, whose gap on this structure is 0.40 eV.", "On 243 k-points, with the screening and the empty bands cut off at 100 eV, G₀W₀'s gap is an unconverged 0.55 eV between the final edge states. Extrapolating the mesh, from 144 and 243 points, changes that by +0.04 eV. The DFT code's own correction for the incomplete basis, taken from two further runs on that finer mesh, one without it and one with it and with the program's own choice of bands and screening cutoff, changes it by +0.34 eV. An edge lies between the mesh's points, where the correction is interpolated. The numerical error is about ±0.25 eV, mostly from the basis. The basis's share of that error isn't measured for this crystal, but is taken as 40% of the correction, and at least 0.25 eV.", "An edge lies at a k-point that only the coarser mesh has, so the gap with bare exchange isn't given.", "The compact d levels of Ag converge very slowly with the basis in GW, so where they form a band edge, the gap rests on the DFT code's correction for that basis, and may be off by a few tenths of an eV.", "Spin–orbit coupling changes r²SCAN's gap by under 0.02 eV.", "As is usual, this G₀W₀ takes only the self-energy's diagonal, and linearises the quasiparticle equation. The weights Z are from the runs without the basis correction.", "The DFT code gives the quasiparticle levels and their correction for the basis, and our own scripts extrapolate them in k-points and interpolate them onto a denser mesh of k-points."]}, "run_times": {"this_property": ["G₀W₀@r²SCAN quasiparticle energies with their ground state (6 atoms, 4×4×4 k-mesh, 365 bands, 100 eV screening cutoff): 47 s on 4 vCPUs (Intel Xeon).", "G₀W₀@r²SCAN quasiparticle energies with their ground state (6 atoms, 144 k-points, 365 bands, 100 eV screening cutoff): 29 s on 16 vCPUs (Intel Xeon).", "G₀W₀@r²SCAN quasiparticle energies with their ground state (6 atoms, 243 k-points, 365 bands, 100 eV screening cutoff): 36 s on 60 vCPUs (Intel Xeon).", "r²SCAN+rVV10 single point with band energies (6 atoms, 196 k-points, bands at 48 k-points): 16 s on 4 vCPUs (Intel Xeon).", "G₀W₀@r²SCAN quasiparticle energies without the basis correction, with their ground state (6 atoms, 243 k-points, 365 bands, 100 eV screening cutoff): 7.2 min on 4 vCPUs (Intel Xeon).", "G₀W₀@r²SCAN quasiparticle energies with the basis correction, with their ground state (6 atoms, 243 k-points, 227 bands, 100 eV screening cutoff): 6.6 min on 4 vCPUs (Intel Xeon).", "r²SCAN single point, 2 runs (6 atoms): 12 s (75 k-points) and 18 s (375 k-points) on 4 vCPUs (Intel Xeon).", "r²SCAN single point with band energies, 2 runs (6 atoms, 196 k-points): 25 s (bands at 118 k-points) and 28 s (bands at 38 k-points) on 4 vCPUs (Intel Xeon).", "r²SCAN+SOC single point with band energies (6 atoms, 144 k-points, with a search for the band edges over many further k-points): 8 s on 16 vCPUs (Intel Xeon).", "Together these used 1.8 vCPU-hours."]}}